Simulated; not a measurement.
{"film": "amorphous Al₃O₃N", "gas": "H₂", "method": "Plane-wave PAW DFT in VASP 6.6.1, at Γ, in fixed periodic cells with one neutral molecule or atom of the gas. The learned potential PET-MAD-S 1.6, with D3, proposed the sites and paths, and chose the optimiser's steps. Any structure here was then relaxed on r²SCAN+rVV10's own forces, with a cutoff of 400 eV and VASP's standard PAW datasets for most non-metals. Those settings also gave the vibrations, and leave multiple bonds such as N₂'s about 1% too long. Energies are single points at those structures, with more accurate datasets and a cutoff of 600 eV, in r²SCAN+rVV10, rev-vdW-DF2, PBE0-D3(BJ) and r²SCAN. The last lacks long-range dispersion, and any of them may prefer another site or path than the first's. Spin is assumed to be absent. Energies have no zero-point or thermal term, unless they say so.", "cells": "The film is modelled by 6 periodic cells, with no surface, which were chosen from 12 for a low energy and a wide gap. First the learned potential PET-MAD-S 1.6 quenched them from the melt at a median of about 60 K/ps, with springs to keep hot anions from pairing. r²SCAN, in an earlier build of our DFT code, then aged each by keeping whichever of over 100 local disturbances lowered it, and r²SCAN+rVV10 relaxed it to zero stress. This case tried 5 of them, with their atoms relaxed again in VASP.", "check_against_measurements": "This case has no verdict of its own. r²SCAN+rVV10's medians, with zero-point energy, were compared with measurements by marks that were set beforehand. Plain, melt-quenched amorphous SiO₂ passes, against silica glass. For He, Ne, H₂, O₂, Ar and N₂ the barriers to diffusion are off by 0.11 eV (14%) on average, and the permeabilities, at 200 to 1,000 °C, by a factor of 5. With Kr too, the permeabilities' activation energies are off by 0.16 eV (19%). Ar's barriers are too high, and O₂'s and N₂'s too low. SiO₂ of ordinary density that was built by bond switching is too open: its permeabilities are about 30 times too high, and their activation energies just miss their mark of 25%. A looser set of four barriers to diffusion, whose real films may differ from these cells, is off by 44%, and misses its mark of 35%. He's in amorphous ZrSiO₄ is within 1%, and water's is too low by under 10% in SiO₂ and by about a quarter in porous SiCOH, but H₂'s in hydrogenated carbon is six times too high. Against membranes that probably have pores or defects, with no mark, the activation energies of He and H₂ in SiC:H are six to eight times too high, and in the most methylated SiCOH, He's is about 20% too high and CO₂'s a third of the measured one. So a deposited film may pass a gas far more easily than these cells do.", "known_errors": "These are of the barrier to permeation in r²SCAN+rVV10, with percentages of the values' mean size. A case's cells scatter by 0.42 eV (37%) on average, as a standard deviation, so a median of five is itself rough. In cells of 22 films, nearly all of light elements, eight k-points or single points in a second code (our DFT code) each moved it by under 0.01 eV (under 1%) on average. Relaxing at the final settings moved it by 0.02 eV (1%), mostly through one cell that fell by a fifth. In the learned potential, eight copies of the cell with one molecule lowered it by 0.04 eV (3%) on average, and by up to 0.12 eV, in the 20 that converged. A harder search from another seed gave the same value, to 0.03 eV, in 24 of 28 cells, a lower one in two, a higher one in one, and no path in one. ", "film_alone": {"atoms_in_a_cell": {"Al": 48, "N": 16, "O": 48}, "density_g_per_cm3": 3.17, "median_gap_at_Γ_eV": {"r²SCAN+rVV10": 3.64, "rev-vdW-DF2": 3.13, "PBE0-D3(BJ)": 5.35, "r²SCAN": 3.71}}, "definitions": "A cell's path is the lowest that was found on which the gas can go on without end, in any one direction, through the periodic film. A window is a narrow place between two voids, and a top is a maximum of the energy along a path. The barrier to permeation is the highest top's energy minus the free gas's, and is negative where the whole path lies below that. The barrier to diffusion is that top's energy minus the cell's lowest site's, for a gas that has come to equilibrium among the sites. The gas has to stay whole, with no new covalent bond, though it may bind to a metal's ion, and H₂O, NH₃, HF and H₂ to any cation. Nothing here includes pinholes, cracks, grain boundaries, pores wider than a cell or transport after a reaction, any of which can carry far more in a real film. The potential searched the windows, dropping any hop in which the gas reacts, and it alone shows that a path joins up. DFT converged those of its tops that could be the highest, and their rivals, and then relaxed to both sides of the highest. A ring is a loop of the film's bonds at that top. The gas is followed in straight lines from the top to the minima on both sides, and may cross the smallest ring well before or after the top, which counts only if that ring is still whole. A larger ring is also named if one was found around the gas at the top. A top's lowest vibration is taken for the one along the path, and is left out. The gas's vibrations are harmonic, with the film held. One whose force constant is negative or under 0.05 eV/Å² is listed as soft, and is raised to that wherever it's used. The film's strain energy is that of its atoms as they stand, with the gas taken away, minus the relaxed film's. Two of the film's atoms count as bonded up to 0.33 Å beyond their covalent radii's sum, but not a metal to a metal, Si or Ge, nor two cations that only share an edge. A bond is listed as broken or made only if their distance also changes by more than 0.5 Å.", "cells_with_a_value": 5, "doubts": ["Some of these results are doubtful; see the notes after them."], "median_barrier_to_permeation_eV": {"r²SCAN+rVV10": 2.21, "rev-vdW-DF2": 2.2, "PBE0-D3(BJ)": 2.04, "r²SCAN": 2.32}, "methods_with_dispersion_agree_on_that": {"on_the_sign": true, "spread_eV": 0.17, "as_a_percent_of_r²SCAN+rVV10's": 8}, "median_barrier_to_diffusion_eV": {"r²SCAN+rVV10": 1.9, "rev-vdW-DF2": 1.83, "PBE0-D3(BJ)": 1.83, "r²SCAN": 1.88}, "r²SCAN+rVV10's_medians_with_the_gas's_zero-point_energy_eV": {"permeation": 2.42, "diffusion": 1.95}, "rough_permeability": {"about": "By transition-state theory at each cell's highest top alone: (kT/h) × (q_top/q_gas) × exp(−E/kT) × L²/(3V) ÷ RT. E is the barrier to permeation with no zero-point energy, L the path's repeat and V the cell's volume. q_top is the partition function of the gas's vibrations there, less the lowest, and q_gas the free ideal gas's in a unit volume, both from the bottoms of their wells. Every method takes r²SCAN+rVV10's vibrations. For a dilute gas, the flux through a film is this times the difference in pressure, divided by the thickness. It leaves out other paths and tops, tunnelling, the film's own motion and any change in the film on heating. It's therefore uncertain by a power of ten at best, and by many where the barrier is high, the film is cold or the cells differ.", "median_log10_of_mol_per_m_s_Pa": {"25 °C": {"r²SCAN+rVV10": -53.7, "rev-vdW-DF2": -53.5, "PBE0-D3(BJ)": -51.0, "r²SCAN": -55.7}, "200 °C": {"r²SCAN+rVV10": -39.0, "rev-vdW-DF2": -38.9, "PBE0-D3(BJ)": -37.2, "r²SCAN": -40.2}, "400 °C": {"r²SCAN+rVV10": -31.5, "rev-vdW-DF2": -31.4, "PBE0-D3(BJ)": -30.3, "r²SCAN": -32.4}}, "r²SCAN+rVV10's_in_each_cell": {"25 °C": [-57.2, -44.5, -53.7, -57.9, -48.4], "200 °C": [-41.2, -33.0, -39.0, -41.6, -35.6], "400 °C": [-33.1, -27.2, -31.5, -33.4, -29.1]}}, "by_cell": {"cell 1": {"search": "The potential tried 74 windows and relaxed 53 hops among 38 sites, in 31,606 force calls. The path repeats after 10.4 Å. DFT was run at 2 of its 6 tops, and at 2 of rival paths.", "highest_top": {"energy_above_the_free_gas_eV": {"r²SCAN+rVV10": 2.41, "rev-vdW-DF2": 2.48, "PBE0-D3(BJ)": 2.25, "r²SCAN": 2.51}, "r²SCAN+rVV10": {"it_is": "a converged saddle", "zero-point_energy_above_the_free_gas's_eV": 0.22, "gas's_wavenumbers_per_cm": [610, 820, 1160, 1340, 4040], "gas's_bonds_Å": [0.759], "nearest_contacts_Å": "H···O 1.60, H···O 1.78, H···Al 1.79, H···Al 2.27, H···Al 2.31, H···Al 2.41", "gas's_Bader_charge": -0.07, "from_its_centre_to_the_untouched_film's_nearest_atom_Å": 0.94, "film's_largest_move_Å": "O 1.00", "film's_strain_energy_eV": 1.09, "part_of_that_which_stays_once_the_film_is_relaxed_without_the_gas_eV": 0.25, "film's_bonds_changed": {"broken": {"Al–O": 2}, "made": {"Al–O": 1}}, "gas's_atoms_from_its_centre_Å": "H 0.05 0.36 -0.10; H -0.05 -0.36 0.10", "film's_atoms_within_4_Å_of_that_centre": "Al -1.30 0.76 1.00; O -0.01 -1.68 -0.80; O 0.27 1.90 0.77; O -2.39 0.09 -0.34; Al 1.91 1.18 0.91; Al -1.81 -1.55 -0.81; Al 1.90 -1.66 -0.46; O -1.43 -0.59 2.13; N 2.69 0.13 -0.36; O 1.45 0.29 2.47; O 1.95 -2.13 1.32; Al 0.10 3.45 -0.04; O -2.26 2.20 1.53; N -1.22 3.17 -1.28; Al -0.09 -2.96 -2.11; O -1.75 -2.21 -2.46; O -2.52 -2.79 0.22; O 1.29 2.41 -2.70; O 1.76 -2.99 -1.69; Al 2.19 -1.26 2.95; O -0.19 -3.61 1.52; Al -0.49 2.64 -2.92"}}, "barrier_to_diffusion_eV": {"r²SCAN+rVV10": 2.06, "rev-vdW-DF2": 2.04, "PBE0-D3(BJ)": 1.99, "r²SCAN": 2.04}, "the_step_across_that_top_in_r²SCAN+rVV10": {"gas's_move_Å": 3.2, "film's_largest_move_Å": 0.3, "smallest_ring_found_that_the_gas_passes_through": "Al₄NO₃", "top_above_the_minima_on_its_two_sides,_at_the_relaxations'_settings_eV": [1.77, 0.77]}}, "cell 2": {"search": "The potential tried 71 windows and relaxed 20 hops among 36 sites, in 18,105 force calls. The path repeats after 10.4 Å. DFT was run at 1 of its 5 tops, and at 5 of rival paths.", "highest_top": {"energy_above_the_free_gas_eV": {"r²SCAN+rVV10": 1.7, "rev-vdW-DF2": 1.7, "PBE0-D3(BJ)": 1.57, "r²SCAN": 1.82}, "r²SCAN+rVV10": {"it_is": "a converged saddle", "zero-point_energy_above_the_free_gas's_eV": 0.17, "gas's_wavenumbers_per_cm": [440, 550, 770, 1000, 4420], "gas's_bonds_Å": [0.738], "nearest_contacts_Å": "H···O 2.02, H···N 2.20, H···O 2.21, H···O 2.23, H···O 2.31, H···Al 2.31", "gas's_Bader_charge": -0.04, "from_its_centre_to_the_untouched_film's_nearest_atom_Å": 1.87, "film's_largest_move_Å": "O 1.47", "film's_strain_energy_eV": 0.82, "part_of_that_which_stays_once_the_film_is_relaxed_without_the_gas_eV": 0.59, "film's_bonds_changed": {"broken": {"Al–O": 2}, "made": {"Al–O": 3}}, "gas's_atoms_from_its_centre_Å": "H 0.36 0.00 0.09; H -0.36 0.00 -0.09", "film's_atoms_within_4_Å_of_that_centre": "O -1.16 1.85 -0.09; O -0.04 -2.28 0.18; O 1.43 -0.90 -1.62; Al -1.13 -1.51 1.49; Al -0.13 -1.80 -1.62; N 1.89 1.53 -0.34; O -2.37 -0.71 0.56; O -0.88 0.01 2.40; Al 0.47 2.60 0.04; Al -2.33 1.07 1.15; Al 2.86 -0.06 -0.42; O -1.86 -1.49 -1.93; Al -1.20 2.17 -1.86; Al 1.61 -2.72 0.81; N 2.94 -1.42 0.98; Al 1.90 2.27 -2.08; O -1.75 0.96 -3.07; N 0.34 3.21 -1.81; Al -3.39 -1.50 -0.60; Al 2.38 -0.53 -3.08; Al -0.06 -0.22 3.96; O -3.69 1.52 -0.04; O 1.61 -0.35 3.63"}}, "barrier_to_diffusion_eV": {"r²SCAN+rVV10": 1.12, "rev-vdW-DF2": 1.05, "PBE0-D3(BJ)": 1.1, "r²SCAN": 1.11}, "the_step_across_that_top_in_r²SCAN+rVV10": {"gas's_move_Å": 3.2, "film's_largest_move_Å": 0.3, "smallest_ring_found_that_the_gas_passes_through": "Al₅NO₄", "top_above_the_minima_on_its_two_sides,_at_the_relaxations'_settings_eV": [0.28, 0.55]}}, "cell 3": {"search": "The potential tried 74 windows and relaxed 82 hops among 38 sites, in 49,420 force calls. The path repeats after 10.4 Å. DFT was run at 2 of its 7 tops, and at 5 of rival paths.", "highest_top": {"energy_above_the_free_gas_eV": {"r²SCAN+rVV10": 2.21, "rev-vdW-DF2": 2.2, "PBE0-D3(BJ)": 2.04, "r²SCAN": 2.32}, "r²SCAN+rVV10": {"it_is": "a converged saddle", "zero-point_energy_above_the_free_gas's_eV": 0.21, "gas's_wavenumbers_per_cm": [620, 880, 920, 1230, 4160], "gas's_bonds_Å": [0.748], "nearest_contacts_Å": "H···O 1.71, H···O 1.99, H···O 2.00, H···Al 2.01, H···Al 2.21, H···Al 2.30", "gas's_Bader_charge": -0.07, "from_its_centre_to_the_untouched_film's_nearest_atom_Å": 1.67, "film's_largest_move_Å": "Al 0.42", "film's_strain_energy_eV": 0.71, "film's_bonds_changed": {"made": {"Al–O": 1}}, "gas's_atoms_from_its_centre_Å": "H 0.13 0.33 0.12; H -0.13 -0.33 -0.12", "film's_atoms_within_4_Å_of_that_centre": "Al 1.94 -0.45 -0.27; O -1.57 -1.25 -0.28; O 1.34 -0.61 1.39; O -0.86 1.68 -0.97; Al -1.97 0.20 -1.41; Al 0.86 2.01 -1.11; N 1.62 0.47 -1.87; Al 0.18 -0.75 2.73; O 1.92 2.20 0.30; Al -1.59 -2.36 1.18; N 2.20 -2.12 -1.00; O -1.22 -0.26 -3.03; Al 0.52 -0.25 -3.37; N -0.51 0.94 3.30; O 3.47 0.18 0.49; N -1.48 -1.60 2.88; Al -2.16 2.85 -0.65; Al 0.87 -2.92 -2.13; Al 2.71 -0.45 2.57; Al -1.30 2.51 2.50; Al -2.47 -2.58 -1.37; O -3.23 1.49 -1.38; Al 1.75 2.81 1.95; N -0.21 -3.58 1.74; N -2.82 2.59 1.14"}}, "barrier_to_diffusion_eV": {"r²SCAN+rVV10": 1.8, "rev-vdW-DF2": 1.76, "PBE0-D3(BJ)": 1.71, "r²SCAN": 1.78}, "the_step_across_that_top_in_r²SCAN+rVV10": {"gas's_move_Å": 3.4, "film's_largest_move_Å": 0.5, "smallest_ring_found_that_the_gas_passes_through": "Al₅N₂O₃", "top_above_the_minima_on_its_two_sides,_at_the_relaxations'_settings_eV": [0.84, 1.53]}}, "cell 4": {"search": "The potential tried 74 windows and relaxed 59 hops among 38 sites, in 38,393 force calls. The path repeats after 10.8 Å. DFT was run at 1 of its 8 tops, and at 4 of rival paths. It found a dip beside the highest, and so searched on beyond that.", "highest_top": {"energy_above_the_free_gas_eV": {"r²SCAN+rVV10": 2.42, "rev-vdW-DF2": 2.51, "PBE0-D3(BJ)": 2.24, "r²SCAN": 2.52}, "r²SCAN+rVV10": {"it_is": "a converged saddle", "zero-point_energy_above_the_free_gas's_eV": 0.25, "gas's_wavenumbers_per_cm": [730, 1070, 1140, 1190, 4320], "gas's_bonds_Å": [0.74], "nearest_contacts_Å": "H···O 1.96, H···Al 1.98, H···O 2.00, H···O 2.00, H···O 2.03, H···O 2.13", "gas's_Bader_charge": -0.07, "from_its_centre_to_the_untouched_film's_nearest_atom_Å": 1.89, "film's_largest_move_Å": "O 0.38", "film's_strain_energy_eV": 0.59, "film's_bonds_changed": {"broken": {"Al–O": 1}}, "gas's_atoms_from_its_centre_Å": "H 0.09 -0.34 -0.13; H -0.09 0.33 0.13", "film's_atoms_within_4_Å_of_that_centre": "Al 0.85 0.81 -1.56; O -2.00 0.04 0.48; O 2.03 0.56 0.17; O -0.29 -0.42 -2.10; Al -1.01 -0.78 1.75; O 0.55 -1.72 1.23; O -0.69 1.78 -1.17; Al 1.60 -0.28 1.67; Al -1.89 0.36 -1.41; O 0.08 0.49 2.36; Al 1.06 -2.79 -0.12; Al -0.83 3.04 0.04; O 2.42 -0.08 -2.29; O 1.92 2.23 -1.61; Al 2.34 2.45 0.16; Al 3.37 -0.38 -0.65; O -0.26 -3.26 -1.12; O -2.88 -1.12 -1.67; N 2.68 -2.20 -0.92; Al -3.20 1.10 1.24; N 0.85 3.42 0.84; O -2.28 2.73 0.97; Al -0.32 -0.58 -3.90"}}, "barrier_to_diffusion_eV": {"r²SCAN+rVV10": 2.09, "rev-vdW-DF2": 2.1, "PBE0-D3(BJ)": 1.99, "r²SCAN": 2.07}, "the_step_across_that_top_in_r²SCAN+rVV10": {"gas's_move_Å": 1.5, "film's_largest_move_Å": 1.1, "smallest_ring_found_that_the_gas_passes_through": "Al₄O₄", "top_above_the_minima_on_its_two_sides,_at_the_relaxations'_settings_eV": [0.17, 0.7]}}, "cell 5": {"search": "The potential tried 72 windows and relaxed 52 hops among 36 sites, in 33,997 force calls. The path repeats after 15.2 Å. DFT was run at 1 of its 8 tops, and at 3 of rival paths.", "highest_top": {"energy_above_the_free_gas_eV": {"r²SCAN+rVV10": 1.93, "rev-vdW-DF2": 1.94, "PBE0-D3(BJ)": 1.81, "r²SCAN": 2.04}, "r²SCAN+rVV10": {"it_is": "a converged saddle", "zero-point_energy_above_the_free_gas's_eV": 0.2, "gas's_wavenumbers_per_cm": [850, 1070, 1170, 1420, 3020], "gas's_bonds_Å": [0.82], "nearest_contacts_Å": "H···O 1.40, H···Al 1.84, H···O 1.93, H···Al 2.12, H···Al 2.19, H···O 2.29", "gas's_Bader_charge": -0.12, "from_its_centre_to_the_untouched_film's_nearest_atom_Å": 1.59, "film's_largest_move_Å": "O 0.45", "film's_strain_energy_eV": 0.85, "film's_bonds_changed": "none", "gas's_atoms_from_its_centre_Å": "H 0.20 0.31 -0.17; H -0.20 -0.31 0.17", "film's_atoms_within_4_Å_of_that_centre": "O -0.52 -1.61 0.60; Al -0.19 1.03 -1.82; O 1.12 1.58 0.95; Al -0.68 1.75 1.11; O -0.45 -0.75 -2.09; Al 0.15 -2.15 -0.97; N -1.34 2.02 -0.75; O 1.90 -1.41 -1.03; O -2.34 0.91 1.41; O 0.31 0.39 3.01; Al 1.94 0.64 2.31; Al -2.89 1.15 -0.31; O 2.81 -0.55 1.35; O 1.23 2.26 -1.84; Al 1.88 2.57 -0.26; Al 2.32 -2.23 0.57; Al -1.64 -2.28 1.71; Al -2.08 -1.40 -2.30; O -3.18 -0.42 -1.25; O -1.52 -2.92 -1.53; O 1.15 -3.48 -0.17; O -0.30 1.22 -3.62; N -0.68 3.24 2.14"}}, "barrier_to_diffusion_eV": {"r²SCAN+rVV10": 1.9, "rev-vdW-DF2": 1.83, "PBE0-D3(BJ)": 1.83, "r²SCAN": 1.88}, "the_step_across_that_top_in_r²SCAN+rVV10": {"gas's_move_Å": 4.3, "film's_largest_move_Å": 0.7, "smallest_ring_found_that_the_gas_passes_through": "Al₅NO₄", "top_above_the_minima_on_its_two_sides,_at_the_relaxations'_settings_eV": [1.41, 0.39]}}}, "notes_on_the_results": {"doubts": ["The gas broke up or bonded to the film in 28 of the learned potential's 1294 relaxations to a site, and in r²SCAN+rVV10's runs at 2 of 45 sites and tops. Those runs are left out. Many starts force it into tight places, so that share isn't a likelihood. Such a reaction could hold it more tightly, or carry it through in another form. A path also has to go round any hop in which it reacts, which can make the barrier far higher."]}, "run_times": ["r²SCAN+rVV10 relaxation and vibrations of the free gas, in VASP (2 atoms): 198 s on 16 vCPUs (AMD EPYC).", "single points in r²SCAN+rVV10, then rev-vdW-DF2, then r²SCAN, then PBE0-D3(BJ), in VASP, 16 runs (2 to 114 atoms): 162 to 1,632 s each on 16 vCPUs (AMD EPYC, Intel Xeon).", "r²SCAN+rVV10 relaxation of the film alone, in VASP, 10 runs (112 atoms): 139 to 378 s each on 16 vCPUs (AMD EPYC).", "the search for sites and paths with the learned potential PET-MAD-S 1.6, 5 runs (114 atoms): 2,356 to 6,698 s each on 16 vCPUs (AMD EPYC, Intel Xeon).", "r²SCAN+rVV10 relaxation of the gas at a site, in VASP, 19 runs (114 atoms): 112 to 465 s each on 16 vCPUs (AMD EPYC, Intel Xeon).", "r²SCAN+rVV10 search for the saddle at a top, in VASP, 27 runs (114 atoms): 240 to 2,263 s each on 16 vCPUs (AMD EPYC, Intel Xeon).", "r²SCAN+rVV10 relaxations from both sides of the highest top, in VASP, 5 runs (114 atoms): 783 to 1,255 s each on 16 vCPUs (AMD EPYC, Intel Xeon).", "single points in r²SCAN+rVV10, in VASP, 10 runs (112 atoms): 165 to 307 s each on 16 vCPUs (AMD EPYC, Intel Xeon).", "r²SCAN+rVV10 vibrations of the gas in the held film, in VASP, 10 runs (114 atoms): 330 to 2,179 s each on 16 vCPUs (AMD EPYC, Intel Xeon)."]}